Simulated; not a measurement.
{"formula": "Hf4AuC2", "space_group": "Cmcm", "property": "orbital make-up of the electronic states", "method": {"name": "r²SCAN, with Löwdin's projections of the states", "program": "our DFT code", "known_error": "In our tests on 61 crystals, our DFT code and VASP agreed within 0.05 eV on a centre and 1 point on a share nine times in ten, but another choice of orbitals often changes a share by 10 to 60% of itself, and typically moves a centre by 0.1 eV, or by 0.3 for an early metal's d and 0.7 for a metal's p."}, "notes": ["Our DFT code projects the states on free atoms' orbitals, made orthogonal by Löwdin's method, and our own script averages over energy, so counts and shares are approximate.", "A shell's centre is the mean energy of the middle 80% of its filled states, over all its element's atoms, and its marks are the means around their 10% and 90% points. Its count includes its share of the bonds, so a formally empty shell has one too.", "Energies are from the Fermi level, and states are counted down to −12 eV, or −17 for Hf 5d and C 2p. A shell may have gaps between its marks, so its centre is a mean and needn't be a level. Weight in a distant band can pull a mark far out, and the centre too.", "Densities of states are of both spins, and are converged to about 5%, except beside narrow peaks and in dips. Those at the Fermi level are averaged over about 0.1 eV, so beside a steep edge they take in its tail.", "The rest of the states lies in shells that aren't named, such as most elements' outer s, or in no orbital, as between the atoms. Most metals' empty p shells aren't projected on, so their neighbours' counts and shares take in part of that weight.", "These states are calculated without spin–orbit coupling, which would split Au 5d and Hf 5d."], "structure": {"cell": {"a": 3.358, "b": 11.298, "c": 11.875}, "sites": [["Hf", "4a", 0, 0, 0], ["Hf", "4c", 0, 0.4203, 0.25], ["Hf", "8f", 0, 0.2619, 0.6066], ["Au", "4c", 0, 0.1096, 0.25], ["C", "8f", 0, 0.3643, 0.058]], "relaxed_in": "r²SCAN", "starting_structure": "a calculated one from the Alexandria database"}, "values": {"filled_shells": {"Hf 5d": {"electrons_per_atom": 2.9, "centre_eV": -2.71, "lower_mark_eV": null, "upper_mark_eV": -0.5}, "Au 5d": {"electrons_per_atom": 9.4, "centre_eV": -5.7, "lower_mark_eV": -6.2, "upper_mark_eV": -4.5}, "C 2p": {"electrons_per_atom": 3.4, "centre_eV": -3.2, "lower_mark_eV": -5.0, "upper_mark_eV": -1.9}}, "states_at_the_fermi_level_per_eV_per_atom": 0.38, "mean_states_per_eV_per_atom_in_ranges_from_the_fermi_level": {"−1.5 to 0 eV": 0.6, "−0.3 to 0 eV": 0.43, "0 to 0.3 eV": 0.37, "0 to 1.5 eV": 0.37}, "shares_at_the_fermi_level_percent": {"Hf 5d": 78, "C 2p": 7, "Au 5d": 5, "the rest": 10}, "states_at_the_fermi_level_per_eV_per_atom_of_its_element": {"Hf 5d": 0.52, "Au 5d": 0.13, "C 2p": 0.094}}, "ground_state": {"method": "r²SCAN", "program": "our DFT code", "energy_above_hull_meV_per_atom": 41, "magnetic_order": "none"}, "notes_on_the_results": {"notes": ["Part of Hf 5d lies far down, among the s bands, which pull its lower mark down to −7.7 eV, so that isn't given as a value.", "Within 1.5 eV of the Fermi level the density of states, per eV and atom and averaged over about 0.1 eV, is highest (0.85) at −0.90 eV. It stays above half of that from −1.43 to −0.12 eV. Within 1.5 eV of the Fermi level it is lowest (0.32) at +1.05 eV."]}, "run_times": {"this_property": ["Our DFT code, r²SCAN single point with density of states (14 atoms, 363 k-points, 2,400-point k-mesh for the density of states): 2.1 min on 16 vCPUs (Intel Xeon)."]}}